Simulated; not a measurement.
{"formula": "Bi2Ga4O9", "space_group": "Pbam", "property": "the elastic constants, and the bulk, shear and Young's moduli", "method": {"name": "small strains, starting from the crystal as relaxed in revPBE", "program": "our DFT code", "run_in": "revPBE", "as_run": ["Our DFT code strained the relaxed crystal, in revPBE."], "in_general": "The cell is strained slightly along each independent direction, its atoms are relaxed, and the elastic constants are read from the stresses, in the ground state's own method and magnetic order. The moduli are Hill's means for a dense polycrystal at 0 K. They say how a perfect crystal gives at first, and nothing of when it yields or breaks. Our DFT code, VASP or ABINIT gives the forces and stresses, and our own scripts fit the constants to them. Outside our DFT code they also relax the atoms, and they correct VASP's stress for its cutoff."}, "notes": ["Our DFT code strained the relaxed crystal, in revPBE."], "structure": {"cell": {"a": 8.148, "b": 8.54, "c": 6.043}, "sites": [["Bi", "4g", 0.1833, 0.3221, 0], ["Ga", "4e", 0, 0, 0.2593], ["Ga", "4h", 0.1483, 0.6602, 0.5], ["O", "2d", 0, 0.5, 0.5], ["O", "4g", 0.1483, 0.0631, 0], ["O", "4h", 0.134, 0.0884, 0.5], ["O", "8i", 0.1254, 0.7889, 0.2445]], "relaxed_in": "revPBE", "starting_structure": "a measured one from the Crystallography Open Database"}, "values": {"bulk_modulus_in_GPa": 80, "shear_modulus_in_GPa": 47, "Young's_modulus_in_GPa": 118}, "notes_on_the_results": {"notes": ["Elastic constants in GPa (atoms relaxed under strains of about 1%, x along a and y in the plane of a and b): C₁₁ = 117, C₁₂ = 55.5, C₁₃ = 43.0, C₂₂ = 127, C₂₃ = 52.9, C₃₃ = 181, C₄₄ = 55.9, C₅₅ = 34.6, C₆₆ = 63.4.", "A polycrystal, by Hill's mean: bulk modulus 79.8 GPa, shear modulus 47.1 GPa, Young's modulus 118 GPa, Poisson's ratio 0.25."]}, "run_times": {"this_calculation": ["Our DFT code, revPBE relaxation in a fixed cell for the elastic constants, 7 runs (30 atoms, 54 k-points): from 7 s (1 step) to 29 s (5 steps) on 16 vCPUs, summing to 2.2 min."]}}